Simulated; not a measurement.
{"formula": "GaP", "space_group": "F-43m", "property": "point defect", "of": {"defect": "N on P's site"}, "method": {"name": "r²SCAN supercell at one k-point, searched from several starting structures in PBEsol, corrected for its size, and set against HSE06's band edges, with the energies of the states that are stable or nearly so from a larger supercell of 128 atoms", "program": "VASP 6.6.1, with our DFT code for the band edges and the permittivity, and pydefect 0.10.1 for the correction", "known_error": "This sort of defect wasn't checked systematically, but donors' levels deeper than 0.1 eV were 0.4 eV from measured ones on average, and anion vacancies' 0.6 eV; formation energies were 0.5 eV off for Schottky and Frenkel pairs, nearly all in halides, and a like calculation of neutral oxygen vacancies was 0.8 eV off; those tests had no larger supercell."}, "notes": ["N₂ is taken as no richer than at 1000 K and 1 bar, and all else is at 0 K.", "The remaining notes are on the crystal's structure and ground state.", "The gap in r²SCAN is typically 20 to 30% too narrow, by our tests."], "caution": "Some of these results are doubtful; see the notes after them.", "structure": {"cell": {"a": 5.452}, "sites": [["Ga", "4a", 0, 0, 0], ["P", "4c", 0.25, 0.25, 0.25]], "relaxed_in": "r²SCAN", "starting_structure": "a measured one from the Crystallography Open Database"}, "values": {"host_band_gap_eV": 2.27, "stable_charges": [0], "further_charges_may_be_stable": true, "transition_levels": [], "formation_energy_with_fermi_level_at_valence_band_top_eV": {"0": 1.33, "-2": 6.2}, "formation_energy_with_fermi_level_in_mid_gap_eV": 1.33, "growth_for_these_energies": {"favours_the_defect": "most", "chemical_potentials_from_elements_at_0_K_eV": {"N": -1.31, "P": -1.05}, "in_equilibrium_with": ["solid GaN from the Materials Project"]}}, "ground_state": {"method": "r²SCAN", "program": "our DFT code", "energy_above_hull_meV_per_atom": 0, "magnetic_order": "none"}, "notes_on_the_results": {"notes": ["Charges from +2 to −2 were calculated, in a supercell of 54 atoms whose images lie 11.6 Å apart. There, at one mean-value k-point, away from Γ, VASP relaxed 14 defect structures with PBEsol, and then, with r²SCAN, the best at each charge that the defect held. A relaxation stops, often at its first step in the second functional, once it is predicted to gain under 4 meV more in the first or 8 meV in the second, and that gain is counted. One that runs out of steps may have up to 50 meV left. The size correction (after Kumagai and Oba) uses a static permittivity of 11.4.", "Aligned by the mean electrostatic potential, HSE06's valence-band top lies 0.25 eV below r²SCAN's, and its conduction-band bottom 0.16 eV above r²SCAN's, whose gap is 1.85 eV with the supercell's settings. Unless it is said below, a deep level stays put while those edges move, so its depth changes by that edge's shift.", "With r²SCAN, VASP also relaxed the states that are stable or nearly so in a larger supercell, of 128 atoms whose images lie 15.4 Å apart, and corrected them likewise. That changed their energies by −0.13 eV at 0, −0.06 eV at −1 and −0.04 eV at −2. The results include those changes, while the structures and any other state's energy are the first cell's. Counting from the valence-band top, the first cell alone gave no level in the gap. A still larger cell might move the formation energy by up to as much again, either way.", "The defect is neutral at every Fermi level, with no level in the gap. No negative state was found to be stable in the gap (though the crossing (0/−2) lies only 0.17 eV inside the conduction band).", "At a charge of 0, it has 4 Ga at 2.08 Å, where P had 4 Ga at 2.36 Å.", "These further numbers aren't settled. A state at a charge of −1 isn't counted, since a carrier is too loosely held for this method to be trusted on its energy. If it is counted, then by r²SCAN's own states, at +2, +1, 0, −1 and −2, (0/−1) lies 0.01 eV below the conduction-band bottom. A carrier in a wide orbital is counted from its band edge there, and moves with it from r²SCAN to HSE06. The energy of so spread an electron depends on the cell. At its one k-point, the perfect crystal's lowest empty level lies 0.40 eV above the conduction-band bottom.", "With the Fermi level at the valence-band top, the formation energy is 3.50 eV at a charge of +2 and 4.20 eV at +1. By these runs those charges are never stable, and in a larger cell the defect may not keep them.", "At a charge of −2, where it isn't stable, the last carriers may be the band's own, which only so small a cell holds near the defect. An electron that might trap itself beside it wasn't sought. Only the nearest neighbours are listed, so longer bonds may be left out."]}, "run_times": {"this_property": ["Our DFT code, r²SCAN single point (2 atoms, 6×6×6 k-mesh): 5 s on 4 vCPUs (Intel Xeon).", "Our DFT code, HSE06 single point with band energies (2 atoms, 6×6×6 k-mesh, bands at 2 k-points): 8 s on 16 vCPUs (AMD EPYC).", "Our DFT code, r²SCAN single point with band energies (2 atoms, 432 k-points, bands at 4 k-points): 2 s on 4 vCPUs (AMD EPYC 9R45).", "Our DFT code, r²SCAN DFPT Γ-point phonons, permittivity and Born charges with their ground state (2 atoms, 7×7×7 k-mesh, 12×12×12 k-mesh for the density and further k-points of its own for the field's response): 9 s on 4 vCPUs (Intel Xeon 6975P-C).", "pydefect, finite-size charge corrections, 18 runs: 2 to 3 s each on 4 vCPUs (AMD EPYC), summing to 37 s.", "Its runs, timed or not, include those on the perfect crystal, and any on an element, but not those behind its hull of competing phases."]}}